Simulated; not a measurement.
{"defect": "F in place of O", "place": "2.0 Å from the electrode's outer plane at interface 1", "stack": "monoclinic HfO₂(010) between TiN(001) electrodes with 3.7 more O per nm²", "series": ["F in place of O, in a stack of monoclinic HfO₂(010) between TiN(001) electrodes with 3.7 more O per nm², by its depth", "Impurities in place of O at interface 1, in a stack of monoclinic HfO₂(010) between TiN(001) electrodes with 3.7 more O per nm², by the element", "F in place of O at the interface, for monoclinic HfO₂ between electrodes, by the electrode"], "model": "The clean cell has 296 atoms and an area of 107 Å², with sides of 10.6 and 10.7 Å. It repeats the electrode and the oxide with no vacuum, so it's a shorted capacitor with two interfaces, whose outer planes of metal are 21.8 Å apart. The electrode is 5 atomic planes of rock-salt TiN(001). It's strained by +2.5% and −3.0% in the plane, to fit the oxide, which has r²SCAN's lattice. The oxide has 4 O atoms beyond its formula for each interface. From interface 1 to 2, its planes of 8 cations have 12, 16, 16, 16, 16, 16, 16 and 12 O atoms before, between and after them. The learned potential PET-MAD annealed its faces from 2200 K, with springs that kept the electrode whole and the layers from mixing. r²SCAN took the lowest of 3 such stacks, tried 14 local disturbances on it (none of the last round lowered it by over 0.06 eV), and relaxed its atoms and period. It is one model, and a real interface has many structures. ", "method": "Plane-wave PAW DFT, with waves that fade out about a cutoff of 510 eV and end at 561, a shifted 2×2×1 k-mesh and 0.2 eV of Gaussian smearing, extrapolated to none. The meta-GGA r²SCAN relaxed all the atoms. The screened hybrid HSE06, the meta-GGA LAK and the GGA PBEsol are single points on its structures. Each functional's last run had a search for lower electronic states, and a free spin unless a note says otherwise. A hybrid gives the oxide the widest gap of these, and is the least suited to the metal. The learned potential PET-MAD relaxed 14 starts at this site. r²SCAN relaxed 2 of the resulting forms. Before r²SCAN's lowest form was chosen, another learned potential relaxed 64 distortions of the best so far, which gave no new form to try. The lattice is the clean stack's. Every formation energy includes r²SCAN's step to a 4×4×1 mesh, which is +0.00 eV. The oxide's band edges are its bulk's in the same functional, lined up by the potential at its inner atoms. The cell is neutral, so any charge on the defect comes from the electrodes, whose Fermi level sets it. Every value is for this cell's 9.4 × 10¹³ defects per cm², with no correction to a lone defect. Inside the oxide that density favours smaller charges, lowers a positive defect's levels and raises a negative one's. No value has vibrations or temperature.", "known_errors": "Against 10 measured barriers for electrons, in stacks with stoichiometric interfaces, HSE06 was 1.34 eV off on average (42% of their size), mostly too low. That failed our check, as it did no better between like cases than predicting no change. Against 8 measured barriers for electrons, in stacks with oxidised interfaces, HSE06 was 0.80 eV off on average (25% of their size), mostly too low. That failed our check, as it did no better between like cases than predicting no change. A defect's shift of the barrier had the measured sign in 9 of 9 cases in HSE06, as a median over sites, though 7 of those medians were under 0.1 eV. No formation energy or size of a shift was checked. Where this model's barriers differ from a real gate's, a defect inside the oxide can take another charge there, and its energy differs by about its charge times that. In r²SCAN, doubling the cell's area (at one k-point) lowered the formation energies of charged defects inside the oxide by 0.07 to 0.21 eV in HfO₂ (four cases, averaging 3.5% of their mean size) and by 0.4 to 0.5 eV in SiO₂ (three, 23%). It moved two in amorphous Al₂O₃ by −0.1 and +0.7 eV, the second of which had rebuilt the small cell's glass, and two at an interface by up to 0.06 eV. A harder search, from other random starts, agreed within 0.02 eV in 22 of 23 sampled cases, and lowered one O vacancy in a glass by 1.4 eV (23%). Both used only PET-MAD. Further starts from another learned potential lowered 5 of 50 cases by over 0.1 eV, by a median of 0.4 eV (19%) and up to 4.8, and the method says whether this case had those. No search annealed, so a lower form can still be missed, above all in a glass.", "conventions": "A formation energy exchanges atoms with F₂ molecules and O₂ molecules. Edges and peaks count from the Fermi level, and the near atoms' places from the defect, with z rising through the oxide from interface 1 to 2. The barrier runs from the Fermi level to the oxide's conduction edge. The bands' shift fades towards a far electrode because the two are shorted. The barrier's shift follows that of the bands back to the nearer interface, and a positive one raises the electrode's effective work function. A peak is one in the density of Kohn–Sham states on the oxide's atoms near the defect, between −5 and +2.8 eV, and isn't a charge transition level. An orbital of both spins that lay wholly on those atoms would count as two states.", "the_site_in_the_clean_stack_in_r²SCAN": [{"atom": "O126", "bonds_angstrom": ["Ti 2.00", "Hf 2.12", "Hf 2.17"], "bader_charge": -1.35}], "formation_energy_eV": {"HSE06": -0.14, "LAK": -0.23, "r²SCAN": -0.25, "PBEsol": -0.26}, "electron_barrier_of_the_clean_interface_eV": {"HSE06": 1.96, "LAK": 1.81, "r²SCAN": 1.71, "PBEsol": 1.47}, "shift_of_that_barrier_eV": {"HSE06": -0.14, "LAK": -0.15, "r²SCAN": -0.14, "PBEsol": -0.13}, "agreement_of_the_functionals": {"formation_energy": "the same sign in all, with a spread of 0.12 eV, or 55% of its mean size", "shift_of_the_barrier": "the same sign in all, with a spread of 0.02 eV, or 14% of its mean size"}, "relaxed_structure": {"r²SCAN": {"bonds_angstrom": {"F297": {"Hf131": 2.2, "Ti115": 2.21, "Hf134": 2.32}}, "largest_move_of_a_host_atom_angstrom": {"within 5 Å": 0.2, "beyond": 0.06}, "near_atoms_angstrom": {"F297": [0.0, 0.0, 0.0], "Hf131": [0.53, -1.92, 0.94], "Ti115": [0.19, 0.16, -2.19], "Hf134": [-1.91, 0.66, 1.13], "O147": [-0.7, -0.82, 2.36], "O292": [-1.19, 2.44, 0.02], "O122": [-2.48, -1.24, 0.06], "O138": [-0.35, 1.64, 2.21], "N98": [-0.12, -1.86, -2.13], "O289": [2.28, 1.7, 0.0], "N117": [-1.85, 0.61, -2.12], "Hf130": [0.71, 2.74, 0.86], "O143": [1.97, -0.71, 2.21], "O121": [2.13, -2.24, -0.11], "N97": [2.26, -0.22, -2.14], "N116": [0.53, 2.32, -2.09], "Ti110": [-2.26, -1.48, -1.87]}}}, "electrons": {"HSE06": {"oxide_edges_nearest_the_defect_in_the_clean_stack_eV": {"valence": -3.72, "conduction": 1.96}, "those_edges_as_the_layer_of_defects_shifts_them_eV": {"valence": -3.81, "conduction": 1.87}, "peaks_that_it_adds_in_that_gap": "none found", "bader_electrons_gained_by_the_electrode": 0.44, "bader_charges": {"F297": -0.84, "Hf131": 2.77, "Ti115": 1.98, "Hf134": 2.8}, "their_changes_from_the_clean_stack": {"Hf131": 0.0, "Ti115": -0.11, "Hf134": 0.0}, "spin_on_the_near_atoms_muB": 0.0, "shift_of_the_oxide's_bands_eV_by_distance_from_that_interface": {"5 Å": -0.09, "8 Å": -0.07, "11 Å": -0.03, "14 Å": 0.0, "18 Å": 0.03}}, "LAK": {"oxide_edges_nearest_the_defect_in_the_clean_stack_eV": {"valence": -2.99, "conduction": 1.81}, "those_edges_as_the_layer_of_defects_shifts_them_eV": {"valence": -3.1, "conduction": 1.71}, "peaks_that_it_adds_in_that_gap": "none found", "bader_electrons_gained_by_the_electrode": 0.43, "bader_charges": {"F297": -0.84, "Hf131": 2.76, "Ti115": 1.99, "Hf134": 2.8}, "their_changes_from_the_clean_stack": {"Hf131": 0.0, "Ti115": -0.1, "Hf134": 0.0}, "spin_on_the_near_atoms_muB": 0.0, "shift_of_the_oxide's_bands_eV_by_distance_from_that_interface": {"5 Å": -0.1, "8 Å": -0.09, "11 Å": -0.05, "14 Å": -0.02, "18 Å": 0.01}}, "r²SCAN": {"oxide_edges_nearest_the_defect_in_the_clean_stack_eV": {"valence": -2.87, "conduction": 1.71}, "those_edges_as_the_layer_of_defects_shifts_them_eV": {"valence": -2.97, "conduction": 1.61}, "peaks_that_it_adds_in_that_gap": "none found", "bader_electrons_gained_by_the_electrode": 0.42, "bader_charges": {"F297": -0.83, "Hf131": 2.72, "Ti115": 1.93, "Hf134": 2.75}, "their_changes_from_the_clean_stack": {"Hf131": 0.0, "Ti115": -0.1, "Hf134": 0.0}, "spin_on_the_near_atoms_muB": 0.0, "shift_of_the_oxide's_bands_eV_by_distance_from_that_interface": {"5 Å": -0.1, "8 Å": -0.08, "11 Å": -0.05, "14 Å": -0.02, "18 Å": 0.01}}, "PBEsol": {"oxide_edges_nearest_the_defect_in_the_clean_stack_eV": {"valence": -2.5, "conduction": 1.47}, "those_edges_as_the_layer_of_defects_shifts_them_eV": {"valence": -2.59, "conduction": 1.38}, "peaks_that_it_adds_in_that_gap": "none found", "bader_electrons_gained_by_the_electrode": 0.39, "bader_charges": {"F297": -0.81, "Hf131": 2.61, "Ti115": 1.82, "Hf134": 2.64}, "their_changes_from_the_clean_stack": {"Hf131": 0.0, "Ti115": -0.09, "Hf134": 0.0}, "spin_on_the_near_atoms_muB": 0.0, "shift_of_the_oxide's_bands_eV_by_distance_from_that_interface": {"5 Å": -0.09, "8 Å": -0.08, "11 Å": -0.04, "14 Å": -0.02, "18 Å": 0.01}}}, "run_times": ["search of the defect's forms with the learned potential PET-MAD (296 atoms): 121 s on 16 vCPUs (Intel Xeon).", "relaxation with r²SCAN, 3 runs (296 atoms): 136 to 447 s each on 16 vCPUs (AMD EPYC, Intel Xeon).", "single point with r²SCAN, 4 runs (296 atoms): 256 to 1,009 s each on 32 vCPUs (AMD EPYC).", "relaxations with a learned potential, and not DFT (296 atoms): 20 s on one shared H100.", "single point with HSE06 (296 atoms): 221 s on one H100.", "single point with HSE06 (296 atoms): 244 s on one H200.", "single point with LAK, 2 runs (296 atoms): 731 to 887 s each on 32 vCPUs (AMD EPYC).", "single point with PBEsol, 2 runs (296 atoms): 474 to 619 s each on 32 vCPUs (AMD EPYC)."]}